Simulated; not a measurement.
{"formula": "MnSeO4", "space_group": "Pnma", "property": "dielectric response", "method": {"name": "r²SCAN+U (U = 1.7 eV on Mn) finite displacements for the vibrations and the Born charges, by forces and Berry phases, and HSE06 perturbation theory for the electronic permittivity, at 0 K, in its magnetic order", "program": "dft", "known_error": "In our tests of this method on magnetic insulators in which HSE06 gave a value, most of them with a U, the electronic permittivity was typically 5% from the measured one (12 crystals, whose mean errors reached 10%), and the static one typically 7% (15, many measured at room temperature, whose mean errors reached 21%)."}, "notes": ["Perturbation theory here doesn't take r²SCAN with spin, so the electronic permittivity is HSE06's, on the same structure.", "The indices and the reflectance, at normal incidence, hold well below the gap and above the vibrations, and the polarisability is by Clausius and Mossotti's relation. A single permittivity is a mean over directions, and the single index and the reflectance follow from the mean electronic permittivity. The principal indices are listed lowest first, and the birefringence is their spread.", "Tensors have x along a and y in the plane of a and b, and a Born tensor is that of the atom at its site's listed position, with a row for each direction of the field. An element's sites are numbered in the structure's order.", "The listed frequencies are harmonic, at Γ and transverse, with each degenerate set given once. Stability away from Γ wasn't calculated.", "The remaining notes are on the crystal's structure and ground state.", "In our tests on oxides of divalent Mn or Ni, the gap in r²SCAN with a U was mostly too narrow, by up to 1.8 eV.", "r²SCAN+U can choose the wrong magnetic order, or give one to a crystal that really has none."], "values": {"static_permittivity": 9.31, "electronic_permittivity": 3.05, "ionic_permittivity": 6.26, "refractive_index": 1.75, "principal_refractive_indices": [1.732, 1.751, 1.758], "birefringence": 0.025, "reflectance_below_the_gap": 0.074, "electronic_polarisability_Å3_per_formula_unit": 7.89, "static_permittivity_tensor": [[10.5, 0, 0], [0, 8.83, 0], [0, 0, 8.61]], "electronic_permittivity_tensor": [[3.09, 0, 0], [0, 3.0, 0], [0, 0, 3.07]], "born_charges_e": [{"site": "Mn", "mean": 2.62, "tensor": [[2.7, -0.32, 0.22], [0.23, 2.56, 0.3], [0.05, -0.35, 2.59]]}, {"site": "Se", "mean": 3.6, "tensor": [[3.73, 0, -0.27], [0, 3.36, 0], [0.27, 0, 3.7]]}, {"site": "O1", "mean": -1.61, "tensor": [[-1.25, 0, 0.63], [0, -1.32, 0], [0.66, 0, -2.25]]}, {"site": "O2", "mean": -1.7, "tensor": [[-2.69, 0, 0.13], [0, -1.46, 0], [-0.25, 0, -0.94]]}, {"site": "O3", "mean": -1.46, "tensor": [[-1.25, -0.32, -0.35], [-0.39, -1.57, -0.56], [-0.41, -0.49, -1.55]]}], "infrared_active_frequencies_cm-1": [48, 74, 99, 119, 127, 139, 156, 161, 185, 192, 208, 231, 257, 269, 303, 342, 348, 381, 381, 382, 393, 419, 466, 784, 785, 809, 824, 874, 883, 890], "permittivity_that_each_adds": [0.06, 0.68, 0.21, 1.43, 0.55, 0.08, 0.09, 1.01, 0.04, 0.12, 0.03, 0.29, 0.18, 0.06, 0.27, 0.0, 0.0, 0.0, 0.21, 0.16, 0.0, 0.04, 0.21, 0.07, 0.21, 0.0, 0.06, 0.07, 0.03, 0.11], "other_optical_frequencies_cm-1": [66, 83, 95, 107, 112, 117, 123, 136, 149, 153, 189, 190, 191, 202, 207, 244, 278, 291, 316, 341, 375, 380, 383, 386, 387, 394, 400, 456, 487, 492, 778, 792, 804, 849, 866, 899, 905, 908, 923], "highest_polar_longitudinal_frequency_cm-1": 946}, "structure": {"cell": {"a": 9.292, "b": 7.007, "c": 4.998}, "sites": [["Mn", "4a", 0, 0, 0], ["Se", "4c", 0.181, 0.25, 0.4815], ["O", "4c", 0.1236, 0.25, 0.7954], ["O", "4c", 0.3603, 0.25, 0.4575], ["O", "8d", 0.1263, 0.0541, 0.3363]], "relaxed_in": "r²SCAN+U (U = 1.7 eV on Mn)", "starting_structure": "a measured one from the Crystallography Open Database"}, "ground_state": {"method": "r²SCAN+U", "program": "dft", "energy_above_hull_meV_per_atom": 61, "magnetic_order": "antiferromagnetic"}, "notes_on_the_results": {"notes": ["Of the 6.26 that the ions add to the mean permittivity, 1.43 comes from the vibration at 119 cm⁻¹ (kinetic energy 69% Mn and 28% O), 1.01 from that at 161 cm⁻¹ (61% Mn and 32% O) and 0.68 from that at 74 cm⁻¹ (94% Mn). The polar vibrations' mean frequency, weighted by what each adds and taken over inverse squares, is 133 cm⁻¹. That leaves out those under 74 cm⁻¹, which together add only 0.06.", "The lowest optical vibration's kinetic energy is 38% O, 35% Se and 26% Mn, and the highest one's 78% O and 22% Se.", "The structure's symmetry forbids piezoelectricity.", "For comparison, the crystal was relaxed again and calculated wholly in PBEsol, with a U of 3.9 eV on Mn. Its volume there is 0.3% larger. That gives a mean electronic permittivity of 3.48 and a static one of 10.4, with the lowest vibration at 45 cm⁻¹. That relaxation, and any run in PBEsol with phonons or Berry phases, count in this record's times, but not in its values."]}, "run_times": {"this_property": ["r²SCAN+U finite-difference Γ-point phonons with their ground state (24 atoms, 48 k-points, spin-polarised): 17 min on 16 vCPUs (AMD EPYC).", "r²SCAN+U single point with Berry-phase polarisation, 22 runs (24 atoms, 96 k-points, spin-polarised): 1.7 to 5.4 min each on 16 vCPUs, summing to 60 min.", "HSE06 single point (24 atoms, 18 k-points, spin-polarised): 48 s on 16 vCPUs (AMD EPYC).", "HSE06 DFPT permittivity and Born charges with their ground state (24 atoms, 18 k-points, spin-polarised): 15 min on 32 vCPUs (AMD EPYC).", "PBEsol+U single point (24 atoms, 36 k-points, spin-polarised): 21 s on 4 vCPUs (AMD EPYC).", "PBEsol+U single point (24 atoms, 120 k-points, spin-polarised): 14 s on 16 vCPUs (AMD EPYC).", "PBEsol+U relaxation (24 atoms, 36 k-points, spin-polarised, 6 steps): 14 s on 16 vCPUs (AMD EPYC).", "PBEsol+U single point with band energies, 2 runs (24 atoms, 120 k-points, spin-polarised): 22 s (bands at 25 k-points) and 28 s (bands at 75 k-points) on 16 vCPUs (AMD EPYC).", "PBEsol+U DFPT Γ-point phonons, permittivity and Born charges with their ground state (24 atoms, 48 k-points, 192-point k-mesh for the field's response in a reduced basis, spin-polarised): 28 min on 16 vCPUs (AMD EPYC).", "Together these used 37 vCPU-hours."]}}